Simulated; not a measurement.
{"formula": "BaLa2MnS5", "space_group": "I4/mcm", "property": "surface energy and band edges", "of": {"face": "(1 0 2)", "termination": "La, with S at 0.23 Å beneath it as cut"}, "method": {"name": "r²SCAN on a slab, with HSE06 for the band edges that are marked so", "program": "dft", "known_error": "Magnets with a gap are untested, and on ten faces of other crystals ionisation energies were on average 0.8 eV too low in r²SCAN and 0.4 eV off in HSE06, and up to 1.7 and 1.1 too low."}, "notes": ["The slab was started in the crystal's magnetic order, and no other was tried at the face.", "The moments are sizes, for each element's outermost atoms, however deep those lie. Each is within a sphere whose radius is about 0.4 of its atom's shortest bond, so a change in that bond at the face changes the value by that alone.", "The cut breaks 9.4 La–S (2.82 to 3.14 Å), 7.1 Ba–S (3.44 to 3.45 Å) and 2.4 Mn–S (2.34 Å) bonds per nm², for the two new faces together.", "The slab's atoms weren't shaken in DFT, so any distortion that orders the orbitals at the face may have been missed. In our tests with a U on six faces whose ions have a choice of orbitals, shaking lowered two surface energies, by 12 and 23%.", "The slab is bare and stoichiometric. A learned potential (PET-OMat) chose its cut and starting positions, from which r²SCAN relaxed it, with its middle held. A reconstruction may have been missed.", "The remaining notes are on the crystal's structure and ground state.", "r²SCAN can choose the wrong magnetic order, or give one to a crystal that really has none."], "caution": "The crystal's structure or ground state is in some doubt; see the notes after the results.", "values": {"surface_energy_J_per_m2": 0.67, "ionisation_energy_eV": 4.82, "electron_affinity_eV": 3.23, "ionisation_energy_hse06_eV": 5.33, "electron_affinity_hse06_eV": 3.07, "gap_at_face_eV": 1.59, "tensile_surface_stress_averaged_over_directions_N_per_m": 0.3, "outer_atoms_move_out_from_slab_middle_A": {"La": -0.34}, "moment_within_spheres_of_topmost_atoms_μB": {"Mn": 3.99}, "their_moment_within_spheres_in_the_crystal_μB": {"Mn": 3.99}}, "structure": {"cell": {"a": 8.023, "c": 13.817}, "sites": [["Ba", "4a", 0, 0, 0.25], ["La", "8h", 0.1627, 0.6627, 0], ["Mn", "4b", 0, 0.5, 0.25], ["S", "4c", 0, 0, 0], ["S", "16l", 0.1514, 0.6514, 0.3646]], "relaxed_in": "r²SCAN", "starting_structure": "a measured one from the Crystallography Open Database", "slab": {"atoms": 108, "thickness_A": 15.7, "surface_cell": {"a": 8.02, "b": 21.18, "gamma": 90.0}}}, "ground_state": {"method": "r²SCAN", "program": "dft", "energy_above_hull_meV_per_atom": 0, "magnetic_order": "antiferromagnetic"}, "notes_on_the_results": {"notes": ["The remaining notes are on the crystal's structure and ground state.", "Without a U, the gap in r²SCAN of a compound with moments on an open d shell can be several times too narrow."]}, "run_times": {"this_property": ["The learned potential PET-OMat, first guess at the structure, which DFT may not use (18 atoms): 13 s on 4 vCPUs (AMD EPYC).", "The learned potential PET-OMat, screening and relaxations of candidate slabs, 3 runs (at most 96 atoms): from 68 s (1 face) to 5.3 min (12 faces) on 16 vCPUs, summing to 7.7 min.", "r²SCAN relaxation in a fixed cell, 8 runs (spin-polarised, cell with vacuum): from 35 s (36 atoms, 4 k-points, 5 steps) to 3.8 min (108 atoms, 4 k-points, 5 steps) on 16 vCPUs (AMD EPYC), summing to 17 min.", "r²SCAN single point, 14 runs (spin-polarised): from 26 s (36 atoms, 4 k-points, cell with vacuum) to 3.4 min (108 atoms, 6 k-points, cell with vacuum) on 16 vCPUs (AMD EPYC), summing to 17 min.", "r²SCAN single point, 3 runs (18 atoms, spin-polarised): from 47 s (36 k-points) to 57 s (30 k-points) on 4 vCPUs (AMD EPYC), summing to 2.7 min.", "r²SCAN single point with band energies, 4 runs (spin-polarised, cell with vacuum): from 2.6 min (54 atoms, 9 k-points, bands at 20 k-points) to 9.3 min (108 atoms, 6 k-points, bands at 17 k-points) on 16 vCPUs (AMD EPYC), summing to 23 min.", "r²SCAN single point with band energies (18 atoms, 16 k-points, bands at 1 k-point, spin-polarised): 16 s on 4 vCPUs (AMD EPYC).", "HSE06 single point with band energies (18 atoms, 16 k-points, bands at 3 k-points, spin-polarised): 55 s on 16 vCPUs (AMD EPYC).", "HSE06 single point, 4 runs (spin-polarised, cell with vacuum): from 75 s (36 atoms, 4 k-points) to 5.8 min (54 atoms, 4 k-points) on 16 vCPUs (AMD EPYC), summing to 17 min.", "Together these used 22 vCPU-hours.", "These runs were for 4 cuts of its faces together."]}}